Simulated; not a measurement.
{"formula": "Ca3Au7Si4", "space_group": "C2/m", "property": "electric field gradients and quadrupole couplings", "method": {"name": "r²SCAN", "program": "dft", "known_error": "These runs use's own PAW data, which differ from the ground state's."}, "notes": ["The gradients are for atoms at rest. Vzz is the tensor's principal value of largest size. A coupling is the size of eQVzz/h, for the isotope's tabulated quadrupole moment Q (Stone, IAEA, INDC(NDS)-0833, 2021). A site's number counts its element's sites in the structure's order.", "Spin–orbit coupling is left out, which can move the gradients at and beside Au. In our tests it moved some heavy elements' by next to nothing, and Bi's in Bi₂Se₃ by over half."], "caution": "Some of these results are doubtful; see the notes after them.", "values": {"sites": {"Ca1": {"Vzz_1e21_V_per_m2": -3.09, "asymmetry": 0.37, "isotope": "43Ca", "quadrupole_coupling_size_MHz": 3.04, "highest_NQR_line_MHz": 0.643}, "Ca2": {"Vzz_1e21_V_per_m2": -1.14, "asymmetry": 0.65, "isotope": "43Ca", "quadrupole_coupling_size_MHz": 1.13, "highest_NQR_line_MHz": 0.231}, "Au1": {"Vzz_1e21_V_per_m2": -35.1, "asymmetry": 0.46, "Vzz_axis": "towards a neighbouring Si", "isotope": "197Au", "quadrupole_coupling_size_MHz": 464, "highest_NQR_line_MHz": 240}, "Au2": {"Vzz_1e21_V_per_m2": 13.8, "asymmetry": 0.59, "Vzz_axis": "at 70° to its shortest bond (to Si)", "isotope": "197Au", "quadrupole_coupling_size_MHz": 182, "highest_NQR_line_MHz": 96.3}, "Au3": {"Vzz_1e21_V_per_m2": 14.4, "asymmetry": 0.6, "Vzz_axis": "along b", "isotope": "197Au", "quadrupole_coupling_size_MHz": 191, "highest_NQR_line_MHz": 101}, "Au4": {"Vzz_1e21_V_per_m2": 23.9, "asymmetry": 0.46, "Vzz_axis": "at 67° to its shortest bond (to Si)", "isotope": "197Au", "quadrupole_coupling_size_MHz": 316, "highest_NQR_line_MHz": 164}, "Si1": {"Vzz_1e21_V_per_m2": -2.8, "asymmetry": 0.18}, "Si2": {"Vzz_1e21_V_per_m2": 2.55, "asymmetry": 0.29}}}, "structure": {"cell": {"a": 16, "b": 4.306, "c": 9.52, "beta": 125.3}, "sites": [["Ca", "2a", 0, 0, 0], ["Ca", "4i", 0.3243, 0, 0.3321], ["Au", "2c", 0, 0, 0.5], ["Au", "4i", 0.1498, 0, 0.3962], ["Au", "4i", 0.3026, 0, 0.9476], ["Au", "4i", 0.4996, 0, 0.7482], ["Si", "4i", 0.1119, 0, 0.8238], ["Si", "4i", 0.3236, 0, 0.7027]], "relaxed_in": "r²SCAN", "starting_structure": "a calculated one from the Alexandria database"}, "ground_state": {"method": "r²SCAN", "program": "dft", "energy_above_hull_meV_per_atom": 41, "magnetic_order": "none"}, "notes_on_the_results": {"notes": ["By Löwdin's projections in the DFT code, Au1's d orbitals hold 9.64 electrons, and dxy + dx²−y² − (dxz + dyz)/2 − dz² is +0.14, with z along the axis of Vzz; Au3's d orbitals hold 9.61 electrons, and dxy + dx²−y² − (dxz + dyz)/2 − dz² is −0.04, with z along the axis of Vzz; Au4's d orbitals hold 9.62 electrons, and dxy + dx²−y² − (dxz + dyz)/2 − dz² is −0.07, with z along the axis of Vzz. These counts move charge from anions to cations, so they compare only between sites with like neighbours, and to about 0.03 electron. A positive imbalance makes Vzz more positive, but uneven p orbitals, which aren't counted, often outweigh it.", "The gradient at Au1, Au2, Au3 and Au4 is less sure than the known error says. Those of linear gold(I) were 11 to 38% too small, and those of square-planar gold(III) up to 1.9 mm/s off, most of all where the measured one is near zero.", "At Ca1, Ca2, Si1 and Si2, a coarser mesh of k-points may change the gradient by up to a quarter, or by 0.04 × 10²¹ V/m² where it is small.", "The remaining notes are on the crystal's structure and ground state.", "Another structure of this formula, one built by analogy with a form of Ca₃Au₇Ge₄, in space group Imm2, lies 10 meV per atom below the crystal."]}, "run_times": {"this_property": ["r²SCAN single point with electric field gradients (14 atoms, 675 k-points): 68 s on 16 vCPUs (Intel Xeon).", "r²SCAN single point with electric field gradients on a coarser k-mesh as a check (14 atoms, 400 k-points): 52 s on 4 vCPUs (Intel Xeon).", "r²SCAN single point (14 atoms, 400 k-points): 58 s on 16 vCPUs (Intel Xeon).", "Together these used 37 vCPU-minutes."]}}